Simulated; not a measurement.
{"formula": "ScZr3Ru4", "space_group": "Pmmm", "property": "Mössbauer parameters", "of": {"nucleus": "99Ru"}, "method": {"name": "r²SCAN", "program": "dft", "known_error": "In our tests its isomer shifts missed 11 measured ones by 0.06 mm/s on average, of a range of 1.9."}, "notes": ["The parameters are for atoms at rest. Velocities are for the γ ray of 89.4 keV. The coupling is eQVzz, for the excited level's tabulated quadrupole moment Q of +231 mb (Stone, IAEA, INDC(NDS)-0833, 2021). A site's number counts its element's sites in the structure's order.", "The isomer shift is against Ru metal, from the density at the nucleus by a straight line that is fitted to the measured shifts of 11 sites. Four of those are complex ions, which we calculated in salts of our own choice. We haven't compared this nucleus's calculated couplings with measured ones."], "values": {"sites": {"Ru1": {"isomer_shift_mm_per_s": -0.08, "quadrupole_coupling_mm_per_s": 0.18, "Vzz_1e21_V_per_m2": 2.3, "asymmetry": 0.43, "Vzz_axis": "along c"}, "Ru2": {"isomer_shift_mm_per_s": -0.05, "quadrupole_coupling_mm_per_s": -0.09, "Vzz_1e21_V_per_m2": -1.19, "asymmetry": 0.75, "Vzz_axis": "along c"}, "Ru3": {"isomer_shift_mm_per_s": -0.06, "quadrupole_coupling_mm_per_s": -0.02, "Vzz_1e21_V_per_m2": -0.32, "asymmetry": 0.8, "Vzz_axis": "along c"}}, "mean_isomer_shift_mm_per_s": -0.07}, "structure": {"cell": {"a": 3.247, "b": 4.591, "c": 9.167}, "sites": [["Sc", "1a", 0, 0, 0], ["Zr", "1c", 0, 0, 0.5], ["Zr", "2r", 0, 0.5, 0.2448], ["Ru", "1f", 0.5, 0.5, 0], ["Ru", "1h", 0.5, 0.5, 0.5], ["Ru", "2s", 0.5, 0, 0.2529]], "relaxed_in": "r²SCAN", "starting_structure": "a calculated one from the Alexandria database"}, "ground_state": {"method": "r²SCAN", "program": "dft", "energy_above_hull_meV_per_atom": 1, "magnetic_order": "none"}, "notes_on_the_results": {"notes": ["At Ru1, a coarser mesh of k-points changes the quadrupole coupling by 0.01 mm/s.", "At Ru2, a coarser mesh of k-points changes the quadrupole coupling by 0.01 mm/s.", "By Löwdin's projections, Ru1's d orbitals hold 7.50 electrons, and dxy + dx²−y² − (dxz + dyz)/2 − dz² is +0.08, with z along the axis of Vzz; Ru2's d orbitals hold 7.44 electrons, and dxy + dx²−y² − (dxz + dyz)/2 − dz² is 0.00, with z along the axis of Vzz; Ru3's d orbitals hold 7.47 electrons, and dxy + dx²−y² − (dxz + dyz)/2 − dz² is −0.03, with z along the axis of Vzz. These counts move charge from anions to cations, so they compare only between sites with like neighbours, and to about 0.03 electron. A positive imbalance makes Vzz more positive, but uneven p orbitals, which aren't counted, often outweigh it."]}, "run_times": {"this_property": ["r²SCAN single point with electric field gradients, 2 runs (8 atoms): 13 s (1,300 k-points) and 23 s (2,808 k-points) on 16 vCPUs (AMD EPYC).", "r²SCAN single point (8 atoms, 616 k-points): 31 s on 4 vCPUs (AMD EPYC).", "Together these used 12 vCPU-minutes."]}}